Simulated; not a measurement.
{"formula": "InAlAs2", "space_group": "P-4m2", "property": "Seebeck coefficient against doping and temperature", "of": {"carriers": "electrons"}, "method": {"name": "Boltzmann equation at a constant relaxation time, on HSE06's bands with spin–orbit coupling, as our own script fitted them to its levels and r²SCAN's", "program": "The DFT code and BoltzTraP2 26.3.1"}, "notes": ["BoltzTraP2 interpolated the bands from 181 k-points that symmetry leaves distinct, and misses further points near the edges by about 1 meV.", "Each mass is that of one parabolic band with as many electrons and the same conductivity or Seebeck coefficient.", "The values without an axis are for grains of all orientations side by side.", "While one sign of carrier conducts, the coefficient depends on how the relaxation time changes with energy, and not on its length. The second set of values has scattering in proportion to the density of states, which in doped crystals missed measurements by more, nearly always falling short, and sometimes had the wrong sign.", "Doping only moves the Fermi level in the static crystal's bands, which is crude at 10²¹ per cm³. Phonon drag and polarons are left out, and whether the crystal can be so doped or so heated isn't calculated.", "The remaining notes are on the crystal's structure and ground state.", "The gap in r²SCAN+rVV10 is typically 20 to 30% too narrow, by our tests."], "caution": "Some of these results are doubtful; see the notes after them.", "values": {"net_doping_per_cm3": [1e+18, 1e+19, 1e+20, 1e+21], "seebeck_coefficient_microvolt_per_K": {"300 K": [-204, -67, -45, null], "600 K": [-294, -127, -90, null], "900 K": [-367, -194, -140, null]}, "seebeck_coefficient_with_scattering_by_density_of_states_microvolt_per_K": {"300 K": [-154, -33, 45, null], "600 K": [-233, -70, 40, null], "900 K": [-287, -108, 20, null]}, "seebeck_coefficient_by_axis_microvolt_per_K": {"a": {"300 K": [-204, -68, -42, null], "600 K": [-296, -129, -85, null], "900 K": [-368, -195, -131, null]}, "c": {"300 K": [-201, -63, -57, null], "600 K": [-288, -120, -114, null], "900 K": [-364, -194, -172, null]}}, "conductivity_over_relaxation_time_1e18_per_ohm_m_s": {"300 K": [0.27, 2.3, 14, null], "600 K": [0.25, 2.2, 13, null], "900 K": [0.21, 1.9, 12, null]}, "conductivity_over_relaxation_time_by_axis_1e18_per_ohm_m_s": {"a": {"300 K": [0.32, 2.8, 17, null], "600 K": [0.29, 2.6, 16, null], "900 K": [0.25, 2.3, 15, null]}, "c": {"300 K": [0.18, 1.5, 7.4, null], "600 K": [0.16, 1.4, 7.7, null], "900 K": [0.13, 1.2, 7.8, null]}}, "undoped_seebeck_coefficient_microvolt_per_K": {"900 K": -521}, "undoped_seebeck_coefficient_with_scattering_by_density_of_states_microvolt_per_K": {"900 K": -798}, "undoped_seebeck_coefficient_by_axis_microvolt_per_K": {"a": {"900 K": -551}, "c": {"900 K": -418}}, "undoped_conductivity_over_relaxation_time_1e18_per_ohm_m_s": {"900 K": 0.00048}, "undoped_conductivity_over_relaxation_time_by_axis_1e18_per_ohm_m_s": {"a": {"900 K": 0.00056}, "c": {"900 K": 0.00032}}, "undoped_carriers_of_each_sign_per_cm3": {"900 K": 1800000000000000.0}, "fermi_level_above_the_conduction_band_bottom_eV": {"300 K": [0.02, 0.15, 0.48, null], "600 K": [-0.04, 0.13, 0.44, null], "900 K": [-0.12, 0.09, 0.39, null]}, "conductivity_mass_in_electron_masses": {"300 K": [0.1, 0.12, 0.2, null], "600 K": [0.11, 0.13, 0.21, null], "900 K": [0.13, 0.14, 0.23, null]}, "seebeck_mass_in_electron_masses": {"300 K": [0.099, 0.11, 0.32, null], "600 K": [0.1, 0.11, 0.34, null], "900 K": [0.12, 0.14, 0.4, null]}, "highest_power_factor_over_relaxation_time_1e10_W_per_m_K2_s": {"300 K": 3.7, "600 K": 18, "900 K": 46}, "doping_at_that_power_factor_per_cm3": {"300 K": 1e+20, "600 K": 2e+20, "900 K": 2e+20}, "seebeck_coefficient_at_that_power_factor_microvolt_per_K": {"300 K": -48, "600 K": -97, "900 K": -138}, "with_a_coefficient_of_at_least_100_microvolt_per_K": {"highest_power_factor_over_relaxation_time_1e10_W_per_m_K2_s": {"300 K": 1.3, "600 K": 3.6}, "doping_at_that_power_factor_per_cm3": {"300 K": 3e+18, "600 K": 1e+19}, "seebeck_coefficient_at_that_power_factor_microvolt_per_K": {"300 K": -133, "600 K": -123}}, "gap_of_these_bands_eV": 1.43}, "structure": {"cell": {"a": 4.144, "c": 5.875}, "sites": [["In", "1a", 0, 0, 0], ["Al", "1c", 0.5, 0.5, 0.5], ["As", "2g", 0, 0.5, 0.2714]], "relaxed_in": "r²SCAN+rVV10", "starting_structure": "a calculated one, made by putting other elements into a structure from the Materials Project or the Crystallography Open Database and relaxing it with the learned potential PET-OMat"}, "ground_state": {"method": "r²SCAN+rVV10", "program": "dft", "energy_above_hull_meV_per_atom": 12, "magnetic_order": "none"}, "notes_on_the_results": {"notes": ["The bands are r²SCAN's, corrected by a fit to HSE06's own levels at 63 k-points. Near the edges the fit misses a point that is left out of it by about 2 meV, on average.", "The bands have a gap of 1.43 eV, against a gap of 1.16 eV in r²SCAN with spin–orbit coupling.", "Within 0.3 eV of their bottom, the conduction bands have minima at Γ (one valley).", "The undoped values hang on the gap, and the coefficient above all on the assumption that electrons and holes have the same relaxation time. At 900 K they hold only for a perfect crystal, since a real one's defects can outnumber so few carriers. At 300 and 600 K the gap is too wide for the sums to give them.", "A null Seebeck coefficient at one doping is where the Fermi level would lie over 0.5 eV beyond the gap, which wasn't calculated.", "The highest power factor is sought among the dopings of 10¹⁷ to 10²¹ per cm³ that give the coefficient the carriers' own sign, and leave the Fermi level within 0.5 eV of the gap. At 300, 600 and 900 K it is still rising at one of those limits. At 300 and 600 K its coefficient is under 100 μV/K in size, so the carriers' own conduction of heat would leave a poor thermoelectric.", "The remaining notes are on the crystal's structure and ground state.", "Another structure of this formula, one from Alexandria in space group I-42d, lies 12 meV per atom below the crystal."], "on_the_method": {"known_error": "In our only tests with gaps over 1 eV in r²SCAN, on three oxides and TiCoSb, whose gaps reach 2.2 eV, it fell short of all 14 measured coefficients, typically by a third."}}, "run_times": {"this_property": ["r²SCAN single point, 2 runs (4 atoms): 4 s (96 k-points) and 5 s (392 k-points) on 4 vCPUs (AMD EPYC).", "r²SCAN single point with band energies, 2 runs (4 atoms, 96 k-points): 3 s (bands at 14 k-points) and 5 s (bands at 78 k-points) on 4 vCPUs (AMD EPYC).", "r²SCAN+SOC single point with band energies, 4 runs (4 atoms, 96 k-points): from 13 s (bands at 15 k-points) to 23 s (bands at 63 k-points) on 4 vCPUs (AMD EPYC), summing to 72 s.", "r²SCAN+SOC single point with band energies (4 atoms, 96 k-points, bands at 88 k-points): 8 s on 16 vCPUs (AMD EPYC).", "Gaussian-process model of a hybrid's correction to the bands, 3 runs: 2 s each on 4 vCPUs (AMD EPYC), summing to 6 s.", "HSE06+SOC single point with band energies, 2 runs (4 atoms, 64 k-points, light settings): 60 s (bands at 28 k-points) and 61 s (bands at 20 k-points) on 16 vCPUs (AMD EPYC).", "BoltzTraP2, band interpolation and Boltzmann transport (4 atoms, 12 bands, 181 irreducible k-points): 15 s on 4 vCPUs (AMD EPYC).", "BoltzTraP2, band interpolation and search for valleys (4 atoms, 12 bands, 181 irreducible k-points): 13 s on 4 vCPUs (AMD EPYC).", "Together these used 43 vCPU-minutes."]}}